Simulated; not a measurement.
{"formula": "Na2NiCoF8", "space_group": "Cmmm", "property": "relaxed structure and formation energy", "method": {"name": "r²SCAN+U (U = 2.4 eV on Ni and 2.3 eV on Co)", "program": "dft", "known_error": "On oxides and halides with a U in our tests, it missed measured formation enthalpies by 0.03 eV per atom and volumes by 1% on average. Its competing phases and elements may have used any of our builds. Put on one zero, their energies agreed within 0.13 meV per atom in nine of ten, but about one magnetic run in fifty ended in another state."}, "notes": ["A learned potential took the relaxation's first steps, and DFT finished it. No distortion of lower symmetry was looked for, except any that an order of spins or orbitals brings, so the crystal may be unstable against one.", "The hull is built from a list of measured and predicted phases of these elements, in the same method. Most of those were relaxed by a learned potential and then loosely by DFT, which in a few left the potential's cell as it was.", "The energies of the metals with a U, and of O₂, F₂ and Cl₂, each have a shift that is fitted to measured formation enthalpies.", "In our tests on fluorides of Cr and Co, the method favoured the metal's higher valence by about 0.2 eV per metal atom, which bears on the energy above the hull.", "A label such as F1 counts that element's sites, in the structure's order.", "The formation energy is relative to bcc Na, Ni's fitted energy, Co's fitted energy and F₂'s fitted energy.", "Our list of phases has no other structure of this formula, so none was compared.", "Its gap is called direct or indirect in the zone of the magnetic cell, which is twice as large as the crystal's primitive cell and folds its bands.", "In our tests on five chlorides and bromides, the gap in r²SCAN with a U was up to 1.5 eV too narrow. We have tested no fluoride, whose gap may be several eV too narrow.", "r²SCAN+U can choose the wrong magnetic order, or give one to a crystal that really has none."], "caution": "Some of these results are doubtful; see the notes after them.", "values": {"formation_energy_eV_per_atom": -2.374, "energy_above_hull_meV_per_atom": 27, "band_gap_eV": 1.77, "gap_is_direct": true, "least_direct_gap_eV": 1.77, "density_g_per_cm3": 3.56, "volume_Å3_per_atom": 12.26, "magnetic_order": "antiferromagnetic", "kind_of_order_is_decided_in_this_method": false, "net_moment_μB_per_formula_unit": 0.0, "dimensions_of_bonding": 3, "is_polar": false, "nearest_neighbours_Å": {"Ni–F": 1.77, "Co–F": 1.81, "Na–F": 2.22}, "neighbours": {"Na": "6 F (4 at 2.22 and 2 at 2.29 Å) [NaF₆ octahedron, angles 88 to 94°]", "Ni": "6 F (2 at 1.77 and 4 at 1.95 Å) [NiF₆ octahedron, uneven bonds, angles 79 to 101°]", "Co": "6 F (2 at 1.81 and 4 at 2.00 Å) [CoF₆ octahedron, uneven bonds, angles 77 to 103°]", "F1": "1 Ni at 1.77 Å and 2 Na at 2.22 Å", "F2": "1 Co at 1.81 Å and 2 Na at 2.22 Å", "F3": "1 Ni at 1.95 Å, 1 Co at 2.00 Å (Ni–F–Co 102°) and 1 Na at 2.29 Å"}, "shortest_distances_of_other_pairs_Å": {"Na–Na": 3.04, "Ni–Co": 3.08, "Na–Ni": 3.72, "Na–Co": 3.73}, "lowest_mixture_of_other_formulas": [{"formula": "NaCoF4", "space_group": "P2_1/c", "share_of_atoms": 0.5, "formation_energy_eV_per_atom": -2.486, "structure_is_by_analogy": true}, {"formula": "Na2NiF6", "space_group": "P321", "share_of_atoms": 0.375, "formation_energy_eV_per_atom": -2.318, "structure_is_by_analogy": true}, {"formula": "NiF2", "space_group": "P4_2/mnm", "share_of_atoms": 0.125, "formation_energy_eV_per_atom": -2.309, "structure_is_from": "the Materials Project"}], "energy_above_that_mixture_meV_per_atom": 27}, "structure": {"cell": {"a": 6.783, "b": 7.053, "c": 6.151}, "sites": [["Na", "4k", 0, 0, 0.247], ["Ni", "2b", 0.5, 0, 0], ["Co", "2c", 0.5, 0, 0.5], ["F", "4g", 0.2393, 0, 0], ["F", "4h", 0.2325, 0, 0.5], ["F", "8n", 0, 0.3241, 0.2454]], "relaxed_in": "r²SCAN+U (U = 2.4 eV on Ni and 2.3 eV on Co)", "before_relaxation": {"source": "a calculated one from the Alexandria database", "space_group": "Cmmm", "cell": {"a": 6.877, "b": 7.198, "c": 6.222}, "sites": [["Na", "4k", 0, 0, 0.2474], ["Ni", "2b", 0.5, 0, 0], ["Co", "2c", 0.5, 0, 0.5], ["F", "4g", 0.2398, 0, 0], ["F", "4h", 0.2349, 0, 0.5], ["F", "8n", 0, 0.3252, 0.2463]]}}, "notes_on_the_results": {"notes": ["Through its 6 F, Na shares edges with 2 Na, and corners with 4 Ni and 4 Co. Through its 6 F, Ni shares edges with 2 Co, and corners with 8 Na. Through its 6 F, Co shares edges with 2 Ni, and corners with 8 Na.", "The magnetic order is undecided, since the lowest states are too close to rank with confidence.", "The gap depends on the order: in r²SCAN+U and on the same k-points, another state, with a net moment of 3.0 μB per formula unit, has a gap that is 0.13 eV narrower.", "Occupations of the d shells' natural orbitals, out of 1 for each spin, with U = 2.3 eV on Co and 2.4 eV on Ni: Ni, majority 1.00 × 4, 0.48 and minority 1.00 × 3, 0.31, 0.18; Co, majority 1.00 × 2, 0.99 × 3 and minority 0.99, 0.31, 0.17, 0.14, 0.13.", "The electrons with a U may settle in several states, and this is the lowest that a search found in this cell."]}, "run_times": {"relaxation_and_ground_state": ["The learned potential PET-OMat, first guess at the structure, which DFT may not use (12 atoms): 11 s on 4 vCPUs (AMD EPYC).", "r²SCAN+U single point, 20 runs: from 4 s (12 atoms, 72 k-points, light settings) to 15 s (12 atoms, 256 k-points, spin-polarised) on 4 vCPUs (AMD EPYC), summing to 3.0 min.", "r²SCAN+U single point (24 atoms, 128 k-points, spin-polarised): 13 s on 16 vCPUs (AMD EPYC).", "r²SCAN+U search for the lowest filling of the orbitals, 3 runs (spin-polarised, light settings): from 10 s (24 atoms, 12 k-points) to 46 s (12 atoms, 3×3×3 k-mesh) on 4 vCPUs (AMD EPYC), summing to 80 s.", "r²SCAN+U relaxation, 3 runs (spin-polarised): from 5 s (12 atoms, 72 k-points, 5 steps) to 9 s (24 atoms, 36 k-points, 4 steps) on 16 vCPUs (AMD EPYC), summing to 21 s.", "r²SCAN+U single point with band energies, 2 runs (24 atoms, 128 k-points, spin-polarised): 12 s (bands at 10 k-points) and 18 s (bands at 93 k-points) on 16 vCPUs (AMD EPYC).", "Together these used 35 vCPU-minutes."]}}